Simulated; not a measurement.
{"formula": "Mg2Ga6Al", "space_group": "Amm2", "property": "electric field gradients and quadrupole couplings", "method": {"name": "r²SCAN", "program": "dft", "known_error": "In our tests on 74 crystals, 83 quadrupole couplings of various elements lay typically 10% from the measured ones, and within 25% four times in five, though small ones can be far off."}, "notes": ["The gradients are for atoms at rest. Vzz is the tensor's principal value of largest size. A coupling is the size of eQVzz/h, for the isotope's tabulated quadrupole moment Q (Stone, IAEA, INDC(NDS)-0833, 2021). A site's number counts its element's sites in the structure's order."], "caution": "Some of these results are doubtful; see the notes after them.", "structure": {"cell": {"a": 3.098, "b": 13.974, "c": 7.572}, "sites": [["Mg", "4d", 0, 0.1539, 0], ["Ga", "2a", 0, 0, 0.4214], ["Ga", "2b", 0.5, 0, 0.1396], ["Ga", "4d", 0, 0.1495, 0.63], ["Ga", "4e", 0.5, 0.1967, 0.3187], ["Al", "2b", 0.5, 0, 0.7763]], "relaxed_in": "r²SCAN", "starting_structure": "a calculated one from the Alexandria database"}, "values": {"sites": {"Mg": {"Vzz_1e21_V_per_m2": 0.14, "asymmetry": 0.15, "isotope": "25Mg", "quadrupole_coupling_size_MHz": 0.668, "highest_NQR_line_MHz": 0.199}, "Ga1": {"Vzz_1e21_V_per_m2": -3.39, "asymmetry": 0.77, "isotope": "69Ga", "quadrupole_coupling_size_MHz": 14.0, "highest_NQR_line_MHz": 7.66}, "Ga2": {"Vzz_1e21_V_per_m2": -3.92, "asymmetry": 0.27, "isotope": "69Ga", "quadrupole_coupling_size_MHz": 16.2, "highest_NQR_line_MHz": 8.19}, "Ga3": {"Vzz_1e21_V_per_m2": 5.06, "asymmetry": 0.01, "isotope": "69Ga", "quadrupole_coupling_size_MHz": 20.9, "highest_NQR_line_MHz": 10.5}, "Ga4": {"Vzz_1e21_V_per_m2": -5.13, "asymmetry": 0.33, "isotope": "69Ga", "quadrupole_coupling_size_MHz": 21.2, "highest_NQR_line_MHz": 10.8}, "Al": {"Vzz_1e21_V_per_m2": -0.58, "asymmetry": 0.31, "Vzz_axis": "along b", "isotope": "27Al", "quadrupole_coupling_size_MHz": 2.05, "highest_NQR_line_MHz": 0.605}}}, "ground_state": {"method": "r²SCAN", "program": "dft", "energy_above_hull_meV_per_atom": 145, "magnetic_order": "none"}, "notes_on_the_results": {"notes": ["By Löwdin's projections, Al's p orbital along the axis of Vzz holds 0.74 electrons, and the two across it 0.66 each on average. These counts move charge from anions to cations, so they compare only between sites with like neighbours, and to about 0.03 electron. In our tests an imbalance of under 0.2 electron followed the gradient poorly.", "At Mg, Ga1, Ga2, Ga3 and Ga4, a coarser mesh of k-points may change the gradient by up to a quarter, or by 0.04 × 10²¹ V/m² where it is small."]}, "run_times": {"this_property": ["r²SCAN single point with electric field gradients, 2 runs (9 atoms): 15 s (1,280 k-points) and 22 s (2,376 k-points) on 16 vCPUs (AMD EPYC).", "r²SCAN single point (9 atoms, 540 k-points): 33 s on 4 vCPUs (AMD EPYC).", "Together these used 12 vCPU-minutes."]}}